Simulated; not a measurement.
{"formula": "CoB", "space_group": "Pnma", "property": "dilute substitutional solute", "of": {"solute": "Si"}, "method": {"name": "r²SCAN supercell, relaxed in a fixed cell and corrected for its strain", "program": "dft", "known_error": "In pure non-magnetic metals, plain r²SCAN missed 22 measured heats of solution by 0.13 eV on average and up to 0.5, 32 changes of volume by 0.6 Å³ and up to 3.8, with transition metals' the worst, and 18 bindings with a vacancy by 0.07 eV and up to 0.2, and all three heats at saturation were 0.3 to 0.7 eV too high; no compound was checked."}, "notes": ["One atom of Si took the place of one of B or Co in a supercell of 96 atoms that repeats every 9.3 Å, and the atoms were relaxed in the fixed cell. Each of two unlike sites was calculated."], "caution": "Some of these results are doubtful; see the notes after them.", "values": {"replaces": "B", "heat_of_solution_from_its_element_eV": 0.82, "chemical_potential_of_the_replaced_atom_for_that_heat_from_its_element_eV": -0.57, "heat_of_solution_at_saturation_eV": 1.77, "change_of_volume_Å3_per_solute_atom": 7.3}, "structure": {"cell": {"a": 5.114, "b": 3.044, "c": 3.881}, "sites": [["Co", "4c", 0.1771, 0.25, 0.1275], ["B", "4c", 0.0323, 0.25, 0.6251]], "relaxed_in": "r²SCAN", "starting_structure": "a measured one from the Crystallography Open Database"}, "ground_state": {"method": "r²SCAN", "program": "dft", "energy_above_hull_meV_per_atom": 0, "magnetic_order": "none"}, "notes_on_the_results": {"notes": ["Its heat of solution on B is 0.82 eV, counted from Si (space group Fd-3m). That is for the growth of the host that favours the solute most, with a chemical potential, counted from the element at 0 K, of −0.57 eV for B, in equilibrium with elemental Co. The heat would be 1.79 eV on Co, in the growth that favours each. So those differences needn't be site preferences. The Si prefers the site of B to that of Co by 1.55 eV where the host is grown poorest in B, and the site of B to that of Co by 0.40 eV where it is poorest in Co. At saturation the heat on B is 1.77 eV, with chemical potentials, counted from the elements at 0 K, of −0.38 eV for Si and 0.00 eV for B, in equilibrium with solid CoSi from the Materials Project. The higher the heat at saturation, the less dissolves.", "With the Si on B, relaxing moves the nearest atoms: 2 B by 0.12 Å outwards; 7 Co by 0.09 Å outwards on average. The Si ends 0.08 Å off the site, and as nearest neighbours has 2 B at 2.01 Å and 7 Co at 2.12 to 2.20 Å. By the cell's stress and the host's bulk modulus, each atom of Si would swell the crystal by 7.3 Å³, or 96% of a mean atom's volume. For the fixed cell's strain, 0.05 eV has been taken off its energy there. For a large misfit, larger cells changed the heats by up to 0.2 eV in our three tests, and may change them by more. This state has no moments, and no run started with one on the solute.", "On Co the Si would change the volume by +2.6 Å³, and has 7 B at 2.16 to 2.21 Å and 6 Co at 2.43 to 2.52 Å.", "No site between the atoms was calculated. Each cell was relaxed again after the Si had been pushed 0.3 Å off its place, so that no symmetry could hold it. That gained no more than 0.02 eV. A lower form may still have been missed. Zero-point motion and the entropy of vibrations are left out.", "Only the neutral solute was calculated. The host's bands only touch or overlap slightly, so the real crystal may have a gap, and a charged solute may then cost less.", "The remaining notes are on the crystal's structure and ground state.", "The ground state's bands, in r²SCAN, touch or overlap only slightly, and that functional can close a real gap."]}, "run_times": {"this_property": ["Choice of a supercell: 2 s on 16 vCPUs (AMD EPYC).", "r²SCAN single point (8 atoms, 2,304 k-points): 17 s on 4 vCPUs (AMD EPYC).", "r²SCAN single point, 2 runs (8 atoms, 2,304 k-points): 17 to 21 s each on 4 vCPUs (AMD EPYC).", "r²SCAN single point, 4 runs (96 atoms): from 2.0 min (3×3×3 k-mesh, spin-polarised) to 3.8 min (192 k-points) on 16 vCPUs (AMD EPYC), summing to 12 min.", "r²SCAN relaxation in a fixed cell, 6 runs (96 atoms, 3×3×3 k-mesh): from 79 s (4 steps) to 1.8 min (5 steps) on 16 vCPUs (AMD EPYC), summing to 9.7 min.", "Together these used 5.8 vCPU-hours.", "Its runs, timed or not, include those on the perfect crystal, but not any shared ones behind its elements' energies and its competing phases."]}}